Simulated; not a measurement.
{"material": "Ce(111) on ZrN(001) (rock salt structure)", "family": "metal films on conducting carbides and nitrides", "design": {"metal": "Ce(111)", "substrate": "ZrN(001)"}, "method": "The DFT code. r²SCAN+rVV10 with PAW at 450 eV, with spin where the film is Fe, Co, Ni or Cr. A film of four planes (six for Ga, Sb and Bi) is strained to share a cell with the ceramic's slab, usually of up to 140 atoms. PET-MAD picks the best of 16 placings, and DFT relaxes the ceramic's upper half and the film's two nearest planes, with the rest of the film rigid. Each material's crystal and surface energy were calculated once beforehand, and aren't among a design's timed runs.", "check_against_measurements": {"summary": "The work of adhesion was compared with published wetting, mostly read at second hand (Samsonov 1980, Xiao 1996, Nicholas 1998, Frage 2002, and others). Nearly all is of liquid drops, whose works were divided by 0.78, the median ratio of the liquids' measured tensions to the calculated surface energies. Only six pairs on these crystals were scored, too few for a verdict. Changes between Ag, Cu, Co and Ni on TiN were 0.89 J/m² off, against 1.68 for predicting none. The one change of substrate was 2.7 J/m² off, against a single doubtful angle for Co on ZrN, so the least change is supported only for a change of metal. On TiN and TiC, Ag, Cu, Co and Sn came out 0.5 to 1.2 J/m² too high. Pairs that reacted in the laboratory or were disputed were left out, though some are allowed here, such as Co on TiC. The angle was not scored, and the height is unchecked. Those six are all on the rock salt structure. Two that were found later, Cu on Mo₂C and Ag on Ti₂SnC, were missed by 0.1 and 0.2 J/m². The second was calculated to wet fully, so its value is just twice silver's surface energy. The other structures are unchecked, as are films of Sb, Bi and compounds.", "properties": {"work of adhesion": {"bar": "missed, with an error in a change of 1.30 J/m² where at most 0.45 was allowed, on 4 independent changes where 8 were needed", "least_change_taken_as_resolved": "1.5 J/m²"}}}, "no_result": "A structure did not settle.", "run_times": ["search of a film's placings with PET-MAD (136 atoms): 159 s on 16 vCPUs (AMD EPYC).", "r²SCAN+rVV10 relaxation of a slab, 8 runs (48 to 136 atoms): 1,401 to 6,583 s each on 16 vCPUs (AMD EPYC, Intel Xeon).", "r²SCAN+rVV10 relaxation of a slab (88 atoms): 81 s on 16 vCPUs (AMD EPYC)."]}